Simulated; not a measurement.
{"formula": "Sc6Pd5Ga", "space_group": "Cmmm", "property": "Bader charges", "method": {"name": "r²SCAN, with Bader's analysis of the density", "program": "our DFT code", "known_error": "In our tests on over 100 crystals, our DFT code's and VASP's mean charges of an element differed by 0.01 e in the median, and by about 0.3 e at most, in perchlorates, where our DFT code's match a calculation with all the electrons."}, "notes": ["Sites are numbered by element in the order of the structure's list, and are given only where an element's atoms differ by 0.05 e or more.", "A Bader charge is not an oxidation state: in a salt it's usually smaller, and in an alloy it also counts how the atoms share the space.", "Our own script averages the atoms' charges, and gives any maximum of the density on a bond between two like atoms of a non-metal or metalloid to those atoms.", "Electrons between the atoms, as in an electride, count as an atom's unless the density has a maximum there."], "values": {"mean_charges_e": {"Sc": 1.58, "Pd": -1.65, "Ga": -1.23}, "charges_of_unlike_sites_e": {"Pd1": -1.68, "Pd2": -1.6, "Pd3": -1.69}, "mean_basin_volumes_Å3": {"Sc": 11.1, "Pd": 25.4, "Ga": 23.3}}, "structure": {"cell": {"a": 4.681, "b": 14.03, "c": 6.594}, "sites": [["Sc", "4k", 0, 0, 0.2456], ["Sc", "8n", 0, 0.3316, 0.2501], ["Pd", "2b", 0.5, 0, 0], ["Pd", "4i", 0, 0.1684, 0], ["Pd", "4j", 0, 0.1601, 0.5], ["Ga", "2c", 0.5, 0, 0.5]], "relaxed_in": "r²SCAN", "starting_structure": "a calculated one from the Alexandria database"}, "ground_state": {"method": "r²SCAN", "program": "our DFT code", "energy_above_hull_meV_per_atom": 6, "magnetic_order": "none"}, "run_times": {"this_property": ["Our DFT code, r²SCAN single point with Bader charges (12 atoms, 432 k-points): 17 s on 16 vCPUs (AMD EPYC)."]}}